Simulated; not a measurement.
{"formula": "Rb5Tl9", "space_group": "P-62m", "property": "Bader charges", "method": {"name": "r²SCAN, with Bader's analysis of the density", "program": "our DFT code", "known_error": "In our tests on over 100 crystals, our DFT code's and VASP's mean charges of an element differed by 0.01 e in the median, and by about 0.3 e at most, in perchlorates, where our DFT code's match a calculation with all the electrons."}, "notes": ["Sites are numbered by element in the order of the structure's list, and are given only where an element's atoms differ by 0.05 e or more.", "A Bader charge is not an oxidation state: in a salt it's usually smaller, and in an alloy it also counts how the atoms share the space.", "Our own script averages the atoms' charges, and gives any maximum of the density on a bond between two like atoms of a non-metal or metalloid to those atoms.", "Electrons between the atoms, as in an electride, count as an atom's unless the density has a maximum there.", "The values leave out spin–orbit coupling."], "structure": {"cell": {"a": 10.425, "c": 17.834}, "sites": [["Rb", "1a", 0, 0, 0], ["Rb", "2d", "1/3", "2/3", 0.5], ["Rb", "6i", 0.2743, 0, 0.1857], ["Rb", "6i", 0.6133, 0, 0.3141], ["Tl", "2e", 0, 0, 0.3512], ["Tl", "3g", 0.785, 0, 0.5], ["Tl", "4h", "1/3", "2/3", 0.1542], ["Tl", "6i", 0.2822, 0, 0.409], ["Tl", "6i", 0.6246, 0, 0.1005], ["Tl", "6j", 0.1722, 0.4643, 0]], "relaxed_in": "r²SCAN", "starting_structure": "a calculated one from the Materials Project"}, "values": {"mean_charges_e": {"Rb": 0.7, "Tl": -0.39}, "charges_of_unlike_sites_e": {"Tl1": -0.54, "Tl2": -0.43, "Tl3": -0.46, "Tl4": -0.47, "Tl5": -0.36, "Tl6": -0.23}, "mean_basin_volumes_Å3": {"Rb": 35.4, "Tl": 42.4}}, "ground_state": {"method": "r²SCAN", "program": "our DFT code", "energy_above_hull_meV_per_atom": 0, "magnetic_order": "none"}, "run_times": {"this_property": ["Our DFT code, r²SCAN single point with Bader charges (42 atoms, 75 k-points): 67 s on 16 vCPUs (AMD EPYC)."]}}